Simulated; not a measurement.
{"material": "amorphous Si₅₃Zn₃₈B₉ oxide", "nominal_atomic_percent": {"B": 3.5, "O": 61.17, "Si": 20.58, "Zn": 14.76}, "how_its_cells_were_made": "The learned potential PET-MAD-S 1.6 cooled 6 melts of about 102 atoms (starting temperature 3700 to 4400 K) at 100 to 120 K/ps, with its pressure corrected to DFT's, to 45% of their starting temperature, and then to 300 K in a few ps. VASP, in r²SCAN+rVV10 without spin, then relaxed each glass's atoms and volume at 0 K. Springs kept the hot anions from pairing. So fast a quench leaves more disorder than a real glass has, and the composition may really crystallise or unmix.", "caution": "Some of these results are doubtful; see the notes after them.", "cells": 6, "density": {"method": "The volume that VASP's r²SCAN+rVV10 gave after the learned potential's quench.", "known_error": "It was 4% from the measured density (root mean square) in 45 oxide glasses and dense films.", "g_per_cm3": 3.15}, "thermal_conductivity": {"method": "Calculated by the harmonic theory of Allen and Feldman, in r²SCAN+rVV10 without spin, by our plane-wave PAW DFT code. That relaxed each cell's atoms again at its volume, to 0.003 eV/Å, and found its force constants by perturbation theory, at 500 eV and Γ. They were interpolated to 4×4×4 wavevectors, with the long-ranged forces of the Born charges. A mode's diffusivity sums its couplings to the others by the heat flux, and we gave that sum's delta function a Gaussian's standard deviation of 1.3 to 1.4 meV, which is four spacings of the lower half of the modes. The modes have Bose–Einstein statistics, and the structure is frozen at every temperature. Anharmonicity, the long free paths of sound waves, any electrons' heat and a film's interfaces are left out.", "known_error": "It usually reads low, and it failed its check on films. For about 55 bulk oxide glasses at room temperature, it gave a median 0.8 of the measured value, and 0.65 to 1.1 for eight in ten. About a quarter of those were measured as diffusivities, which we multiplied by our own heat capacities. For 19 oxide and nitride films the median was 0.8 too, but that range was 0.5 to 1.6, and it predicted the changes between one laboratory's films no better than assuming none. In–Zn and In–Ga–Zn oxides read 0.45 to 0.75, and no oxide of Hf or Zr could be checked. Other temperatures are nearly unchecked, and the cold values can be much lower still, as Si₃N₄'s was at 100 K.", "numerical_tests": "In tests on three to fourteen oxide cells each, other k-points, a higher cutoff or HSE06 moved the value at 300 K by under 2%. Twice the atoms moved Al₂O₃'s by 2%, and SiO₂'s by −1 ± 8%. VASP's force constants, with our own sum, agreed within 3% in two cells.", "at_300_k_w_per_m_k": 0.645, "its_standard_error_over_the_cells": 0.03, "by_cell_at_300_k_w_per_m_k": {"1": 0.69, "2": 0.649, "3": 0.553, "4": 0.72, "5": 0.707, "6": 0.553}, "thermal_diffusivity_at_300_k_mm2_per_s": 0.326, "by_temperature_w_per_m_k": {"100 K": 0.366, "150 K": 0.477, "200 K": 0.552, "250 K": 0.605, "300 K": 0.645, "400 K": 0.701, "500 K": 0.736, "600 K": 0.758}}, "minimum_thermal_conductivity": {"method": "Cahill and Pohl's formula, for comparison, with the speeds of sound from Voigt's averages of VASP's r²SCAN+rVV10 elastic constants. For those a learned potential proposed how the ions follow a strain.", "known_error": "For about 75 oxides and nitrides, the value at 300 K was a median 1.0 times the measured one, and 0.7 to 1.6 for eight in ten. Such cells' Young's moduli average about a fifth under the measured ones, so the speeds are probably a tenth low.", "longitudinal_and_transverse_speeds_km_per_s": [5.06, 2.9], "at_300_k_w_per_m_k": 0.95, "at_high_temperature_w_per_m_k": 1.1}, "thermodynamics": {"method": "Our harmonic sums over the same r²SCAN+rVV10 modes of our DFT code, at constant volume.", "known_error": "They weren't checked against measurements. They leave out anharmonicity, expansion, the glass transition and the configurational entropy.", "heat_capacity_j_per_g_k": {"100 K": 0.261, "150 K": 0.383, "200 K": 0.482, "250 K": 0.562, "300 K": 0.629, "400 K": 0.727, "500 K": 0.793, "600 K": 0.837}, "vibrational_entropy_at_300_k_j_per_k_and_mole_of_atoms": 17.1, "zero_point_energy_mev_per_atom": 92.8}, "vibrations": {"method": "Our sums over the same harmonic r²SCAN+rVV10 modes and Allen–Feldman diffusivities of our DFT code, with the cells pooled. A participation ratio is 1 where all atoms share a mode's energy equally.", "known_error": "They weren't checked against measurements. In four cells of various glasses, VASP's wavenumbers agreed within about 5 cm⁻¹ (root mean square). So small a cell describes the lowest band poorly, and overstates a localised mode's participation ratio.", "columns": ["per cent of the modes", "their mean diffusivity in mm²/s", "per cent of the conductivity at 300 K", "their mean participation ratio at Γ", "per cent of the infrared intensity at Γ, by the Born charges of every cell"], "by_wavenumber_per_cm": {"0 to 100": [9.1, 0.569, 24.4, 0.24, 0.5], "100 to 200": [15.7, 0.447, 32.0, 0.35, 2.0], "200 to 300": [12.2, 0.325, 16.8, 0.39, 2.8], "300 to 400": [11.5, 0.239, 10.4, 0.4, 4.0], "400 to 500": [10.6, 0.214, 7.5, 0.35, 7.9], "500 to 600": [7.9, 0.166, 3.6, 0.25, 6.5], "600 to 700": [5.2, 0.119, 1.4, 0.19, 3.7], "700 to 800": [4.7, 0.141, 1.2, 0.21, 4.4], "800 to 900": [4.6, 0.087, 0.6, 0.13, 9.4], "900 to 1000": [5.7, 0.126, 0.8, 0.13, 18.2], "1000 to 1100": [6.3, 0.174, 0.9, 0.14, 19.8], "1100 to 1200": [3.9, 0.181, 0.4, 0.1, 9.7], "1200 to 1300": [1.1, 0.117, 0.1, 0.04, 3.6], "1300 to 1400": [0.7, 0.052, 0.0, 0.03, 3.4], "1400 to 1500": [0.6, 0.085, 0.0, 0.03, 3.4], "1500 to 1600": [0.1, 0.048, 0.0, 0.02, 0.4], "1900 to 2000": [0.1, 0.014, 0.0, 0.02, 0.3]}}, "dielectric_response": {"method": "Perturbation theory in r²SCAN+rVV10 by our DFT code, on a shifted 2×2×2 mesh, with the ions' part from the harmonic modes at Γ. One soft mode can dominate that part in a cell, so these are medians over every cell.", "known_error": "These weren't themselves checked against measurements. In 356 oxide cells both constants were a median 2% above those of a method in VASP, whose static constant erred by about 25% against measured oxides. That one was 1.6 to 1.8 times too high for five of nine films with much La or Zr, and only 0.4 to 0.6 of the four highest measured constants, those of Nb₂O₅, SrTa₂O₆, LaLuO₃ and a bismuth borate.", "electronic_dielectric_constant": 2.56, "static_dielectric_constant": 6.18, "mean_born_charges_e": {"B": 2.22, "O": -1.68, "Si": 3.18, "Zn": 2.0}}, "notes_on_the_results": {"caution": ["In these cells, as last relaxed in r²SCAN+rVV10 by our DFT code, boron has only two neighbours within 2 Å at 1 of 22 sites. The learned potential's fast quench often leaves such atoms, which a real glass needn't have. In r²SCAN+rVV10, cells with them typically have a harmonic mode at 1,800 to 2,100 cm⁻¹, which cells without them lack."]}, "run_times": ["r²SCAN+rVV10 relaxation, perturbation theory with a field and Allen–Feldman sums in our DFT code, 6 runs (98 to 103 atoms): 440 to 529 s each on 16 vCPUs (AMD EPYC)."]}